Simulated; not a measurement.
{"series": "Pt(CH2)*, on the clean faces of conductors", "what_changes": "the face", "about": "These values are gathered from the members' own records, and the series may have further members that aren't given here. A pair of members is compared in the methods that have both. The methods disagree on it if two put it in opposite orders, each by more than any stated margin, and it's otherwise too close to tell if one is within that margin. Signs are counted likewise. A percentage is null where the mean size is within the margin. Agreement between methods doesn't show that they're right.", "quantities": [{"quantity": "the energy of Pt(solid) + CH4(g) → Pt(CH2)* + H2(g), in eV", "methods_and_checks": ["Plane-wave PAW DFT. rev-vdW-DF2 made the structures and vibrations, from starts that learned potentials proposed, and r²SCAN+rVV10, optB88-vdW and RPBE are single points on those structures. optB88-vdW is close kin to rev-vdW-DF2, so their agreement shows little, and RPBE has no dispersion, so it binds large fragments too weakly. A star marks what is adsorbed. Each fragment is alone in its cell on a clean face, where a film that grows is crowded and rough. Energies are electronic, with no zero-point energy unless they say so. Against 9 binding energies of H, O and small molecules on Ru, Rh and Ir, derived from measurements, the mean absolute error was 0.33 eV (29% of the mean size) in rev-vdW-DF2, 0.49 (43%) in r²SCAN+rVV10, 0.33 (29%) in optB88-vdW and 0.29 (25%) in RPBE. In rev-vdW-DF2, all of them were too strong. RPBE's error is mostly that of NH₃ and two alkanes, which it binds too weakly or not at all. In rev-vdW-DF2, 7 differences between them of over 0.2 eV (0.61 on average) were 25% off, and 100% had the right sign. So rev-vdW-DF2 missed our pass mark (0.2 eV and 25%, with differences under 50% off and 85% right in sign). Trends between faces are barely tested. No measured case had a halogen, a precursor or a large ligand, or was on Mo or a compound. In all 26 whole reactions that were checked against tabulated enthalpies (of metal halides, carbonyls and RuO₄), all four methods put the way from the gaseous precursor to the film too far uphill, by a mean 1.6 to 1.9 eV a molecule (47% to 57% of the mean size). Their spread doesn't show this error, and how it's shared among the steps is unknown."], "members": [{"member": "Pt(111)", "rev-vdW-DF2": 1.62, "r²SCAN+rVV10": 1.56, "optB88-vdW": 1.59, "RPBE": 1.9}, {"member": "PtSi(011)", "rev-vdW-DF2": 1.16, "r²SCAN+rVV10": 1.16, "optB88-vdW": 1.17, "RPBE": 1.36}], "agreement": {"margin": 0.05, "all methods but RPBE": {"on_each_member's_sign": {"agree": 2, "disagree": 0}, "on_each_pair's_order": {"agree": 1, "disagree": 0}}, "all methods": {"on_each_member's_sign": {"agree": 2, "disagree": 0}, "on_each_pair's_order": {"agree": 1, "disagree": 0}}, "r²SCAN+rVV10 against rev-vdW-DF2": {"on_each_member's_sign": {"agree": 2, "disagree": 0}, "on_each_pair's_order": {"agree": 1, "disagree": 0}, "mean_difference": -0.03, "mean_absolute_difference_as_percent_of_the_mean_size": 2.2, "mean_absolute_difference_in_changes_between_members_as_percent_of_their_mean_size": 13.0}, "optB88-vdW against rev-vdW-DF2": {"on_each_member's_sign": {"agree": 2, "disagree": 0}, "on_each_pair's_order": {"agree": 1, "disagree": 0}, "mean_difference": -0.01, "mean_absolute_difference_as_percent_of_the_mean_size": 1.4, "mean_absolute_difference_in_changes_between_members_as_percent_of_their_mean_size": 8.7}, "RPBE against rev-vdW-DF2": {"on_each_member's_sign": {"agree": 2, "disagree": 0}, "on_each_pair's_order": {"agree": 1, "disagree": 0}, "mean_difference": 0.24, "mean_absolute_difference_as_percent_of_the_mean_size": 17.3, "mean_absolute_difference_in_changes_between_members_as_percent_of_their_mean_size": 17.4}}}]}